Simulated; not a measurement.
{"formula": "Ca3La3(BO3)5", "space_group": "P6_3mc", "property": "relaxed structure and formation energy", "method": {"name": "r²SCAN", "program": "dft", "known_error": "On oxides and halides in our tests, it missed measured formation enthalpies by 0.07 eV per atom and volumes by 1% on average. Its competing phases and elements may have used any of our builds. Put on one zero, their energies agreed within 0.13 meV per atom in nine of ten, but about one magnetic run in fifty ended in another state."}, "notes": ["A learned potential took the relaxation's first steps, and DFT finished it. No distortion of lower symmetry was looked for, except any that an order of spins or orbitals brings, so the crystal may be unstable against one.", "The hull is built from a list of measured and predicted phases of these elements, in the same method. Most of those were relaxed by a learned potential and then loosely by DFT, which in a few left the potential's cell as it was.", "A label such as B1 counts that element's sites, in the structure's order.", "Our list of phases has no other structure of this formula, so none was compared.", "The gap in r²SCAN is typically 20 to 30% too narrow, by our tests."], "structure": {"cell": {"a": 10.52, "c": 6.393}, "sites": [["Ca", "6c", 0.473, 0.527, 0], ["La", "6c", 0.1563, 0.8437, 0.3202], ["B", "2a", 0, 0, 0.4852], ["B", "2b", "1/3", "2/3", 0.3355], ["B", "6c", 0.1989, 0.8011, 0.7863], ["O", "6c", 0.0754, 0.9246, 0.9786], ["O", "6c", 0.2265, 0.7735, 0.9839], ["O", "6c", 0.4096, 0.5904, 0.3351], ["O", "12d", 0.0724, 0.3738, 0.685]], "relaxed_in": "r²SCAN", "before_relaxation": {"source": "a measured one from the Crystallography Open Database", "space_group": "P6_3mc", "cell": {"a": 10.53, "c": 6.398}, "sites": [["Ca", "6c", 0.4733, 0.5267, 0], ["La", "6c", 0.1561, 0.8439, 0.3197], ["B", "2a", 0, 0, 0.4809], ["B", "2b", "1/3", "2/3", 0.3354], ["B", "6c", 0.1989, 0.8011, 0.7847], ["O", "6c", 0.0753, 0.9247, 0.9773], ["O", "6c", 0.2266, 0.7734, 0.9817], ["O", "6c", 0.4095, 0.5905, 0.3358], ["O", "12d", 0.0722, 0.3728, 0.6836]]}}, "values": {"formation_energy_eV_per_atom": -3.271, "energy_above_hull_meV_per_atom": 0, "cohesive_energy_eV_per_atom": 6.79, "band_gap_eV": 4.98, "gap_is_direct": false, "least_direct_gap_eV": 5.01, "density_g_per_cm3": 4.5, "volume_Å3_per_atom": 11.78, "magnetic_order": "none", "dimensions_of_bonding": 3, "is_polar": true, "nearest_neighbours_Å": {"B–O": 1.36, "Ca–O": 2.31, "La–O": 2.5}, "neighbours": {"Ca": "8 O at 2.31 to 2.65 Å", "La": "10 O at 2.50 to 2.80 Å", "B1, B2 and B3": "3 O at 1.36 to 1.39 Å", "O1": "1 B at 1.37 Å and 3 La (1 at 2.64 and 2 at 2.67 Å)", "O2": "1 B at 1.36 Å, 2 Ca at 2.31 Å and 1 La at 2.50 Å", "O3": "1 B at 1.39 Å, 2 Ca at 2.38 and 2.43 Å and 2 La at 2.80 Å", "O4": "1 B at 1.38 Å, 2 Ca at 2.38 and 2.65 Å and 2 La at 2.50 and 2.68 Å"}, "shortest_distances_of_other_pairs_Å": {"Ca–B": 2.85, "La–B": 3.04, "Ca–Ca": 3.34, "Ca–La": 3.58}, "lowest_mixture_of_other_formulas": [{"formula": "LaBO3", "space_group": "Pnma", "share_of_atoms": 0.577, "formation_energy_eV_per_atom": -3.343, "structure_is_from": "the Materials Project"}, {"formula": "Ca3(BO3)2", "space_group": "R-3c", "share_of_atoms": 0.423, "formation_energy_eV_per_atom": -3.146, "structure_is_from": "the Materials Project"}], "energy_above_that_mixture_meV_per_atom": -11}, "measured": ["Measured at 293 K: a = 10.530 Å and c = 6.398 Å (Zhou and Ye, Acta Crystallographica E, 2008; COD 2218561). The relaxed volume is 0.3% smaller. In the measured cell, the relaxed fractional coordinates put every atom within 0.03 Å of its measured place.", "Measured: volume 11.81 Å³/atom (diffraction).", "Measured: volume 11.81 Å³/atom (293 K, diffraction).", "Measured: volume 11.84 Å³/atom (diffraction)."], "notes_on_the_results": {"notes": ["Through its 8 O, Ca shares faces with 2 Ca and 4 La, edges with 2 B, and corners with 2 Ca, 2 La and 4 B. Through its 10 O, La shares faces with 4 Ca, edges with 4 La and 3 B, and corners with 2 Ca, 4 La and 4 B. Through its 3 O, B1 shares edges with 3 La, and corners with 3 La. Through its 3 O, B2 shares edges with 3 La, and corners with 6 Ca. Through its 3 O, B3 shares edges with 2 Ca and 1 La, and corners with 2 Ca and 3 La.", "The formation energy is relative to fcc Ca, double hcp La, α-rhombohedral B and O₂ molecules.", "The relaxed crystal is itself among the listed phases, one from the Materials Project, and the Materials Project or the COD lists a sample in its space group.", "No moments survive from a start with parallel spins.", "The band gap is indirect, from Γ to L. The least direct gap lies at Γ."]}, "run_times": {"relaxation_and_ground_state": ["The learned potential PET-MAD, first guess at the structure, which DFT may not use (52 atoms): 20 s on 4 vCPUs (AMD EPYC).", "r²SCAN single point, 2 runs (52 atoms): 71 s (36 k-points, spin-polarised) and 97 s (96 k-points) on 4 vCPUs (Intel Xeon).", "r²SCAN relaxation (52 atoms, 36 k-points, 5 steps): 45 s on 16 vCPUs (AMD EPYC).", "r²SCAN single point with band energies, 2 runs (52 atoms, 36 k-points): 34 s (bands at 20 k-points) and 49 s (bands at 32 k-points) on 16 vCPUs (AMD EPYC).", "Together these used 47 vCPU-minutes."]}}